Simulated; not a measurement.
{"formula": "InSnCl3", "space_group": "R-3", "property": "electric field gradients and quadrupole couplings", "method": {"name": "r²SCAN+rVV10", "program": "dft", "known_error": "In our tests on 74 crystals, 83 quadrupole couplings of various elements lay typically 10% from the measured ones, and within 25% four times in five, though small ones can be far off."}, "notes": ["The gradients are for atoms at rest. Vzz is the tensor's principal value of largest size. A coupling is the size of eQVzz/h, for the isotope's tabulated quadrupole moment Q (Stone, IAEA, INDC(NDS)-0833, 2021).", "Spin–orbit coupling is left out, which can move the gradients at and beside In and Sn. In our tests it moved some heavy elements' by next to nothing, and Bi's in Bi₂Se₃ by over half.", "The remaining notes are on the crystal's structure and ground state.", "The gap of a halide in r²SCAN+rVV10 is typically 25 to 35% too narrow, by our tests."], "caution": "The crystal's structure or ground state is in some doubt; see the notes after the results.", "structure": {"cell": {"a": 8.148, "c": 15.81}, "sites": [["In", "6c", 0, 0, 0.1074], ["Sn", "6c", 0, 0, 0.3553], ["Cl", "18f", 0.001, 0.2497, 0.2528]], "relaxed_in": "r²SCAN+rVV10", "starting_structure": "a calculated one from the Materials Project"}, "values": {"sites": {"In": {"Vzz_1e21_V_per_m2": -4.07, "asymmetry": 0.0, "isotope": "115In", "quadrupole_coupling_size_MHz": 75.9, "highest_NQR_line_MHz": 12.7}, "Sn": {"Vzz_1e21_V_per_m2": -14.6, "asymmetry": 0.0}, "Cl": {"Vzz_1e21_V_per_m2": 8.98, "asymmetry": 0.35, "Vzz_axis": "towards a neighbouring Sn", "isotope": "35Cl", "quadrupole_coupling_size_MHz": 17.7, "highest_NQR_line_MHz": 9.05}}}, "ground_state": {"method": "r²SCAN+rVV10", "program": "dft", "energy_above_hull_meV_per_atom": 60, "magnetic_order": "none"}, "notes_on_the_results": {"notes": ["By Löwdin's projections, Cl's p orbital along the axis of Vzz holds 1.69 electrons, and the two across it 1.86 each on average. These counts move charge from anions to cations, so they compare only between sites with like neighbours, and to about 0.03 electron. In our tests an imbalance of under 0.2 electron followed the gradient poorly.", "The remaining notes are on the crystal's structure and ground state.", "The crystal's relaxation moved far from the starting structure.", "The crystal's strongest bonds, judged by their lengths, formed layers before its relaxation, and now form a three-dimensional network.", "Another structure of this formula, one from the Materials Project in space group Fmm2, lies 13 meV per atom below the crystal."]}, "run_times": {"this_property": ["r²SCAN+rVV10 single point with electric field gradients (10 atoms, 162 k-points): 28 s on 4 vCPUs (Intel Xeon).", "r²SCAN+rVV10 single point (10 atoms, 162 k-points): 39 s on 4 vCPUs (Intel Xeon).", "Together these used 4.5 vCPU-minutes."]}}